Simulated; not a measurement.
{"formula": "ZnSnN2", "space_group": "I-42d", "property": "point defect", "of": {"defect": "N vacancy"}, "method": {"name": "DD-RSH-CAM supercell at one k-point, with the atoms held where r²SCAN left them after a search in PBEsol, and corrected for its size", "program": "VASP 6.6.1, with our DFT code for the band gap and the permittivities, and pydefect 0.10.1 for the correction", "known_error": "Seven anion vacancies' levels were 0.2 eV from measured ones on average."}, "notes": ["Those differ slightly, which adds to the error of any difference between the runs, and can by itself fail a check.", "A shallow level's depth isn't the hybrid's own, since the model takes its mass and permittivity from the study in r²SCAN."], "caution": "Some of these results are doubtful; see the notes after them.", "structure": {"cell": {"a": 4.745, "c": 9.575}, "sites": [["Zn", "4a", 0, 0, 0], ["Sn", "4b", 0, 0, 0.5], ["N", "8d", 0.2468, 0.25, 0.125]], "relaxed_in": "r²SCAN", "starting_structure": "a calculated one from the Open Quantum Materials Database"}, "values": {"host_band_gap_eV": 1.25, "stable_charges": [1, 0], "transition_levels": [{"charges": "+1/0", "above_valence_band_eV": 1.25, "below_conduction_band_eV": 0.0, "kind": "shallow donor"}]}, "ground_state": {"method": "r²SCAN", "program": "our DFT code", "energy_above_hull_meV_per_atom": 8, "magnetic_order": "none"}, "notes_on_the_results": {"notes": ["Charges from +3 to −1 were calculated, in a supercell of 64 atoms whose images lie 9.5 Å apart. There, at one mean-value k-point, away from Γ, VASP relaxed eleven defect structures with PBEsol, and then, with r²SCAN, the best at each charge that the defect held. A relaxation stops, often at its first step in the second functional, once it is predicted to gain under 4 meV more in the first or 8 meV in the second, and that gain is counted. One that runs out of steps may have up to 50 meV left. The size correction (after Kumagai and Oba) uses a static permittivity of 12.5 to 12.8 by axis, from our DFT code's perturbation theory with r²SCAN. That functional gives this crystal a direct gap of only 0.39 eV, so the permittivity is a rough one, from a coarse k-mesh that avoids the points of high symmetry.", "VASP then ran DD-RSH-CAM on two of the defect's structures and on the perfect cell, with the atoms held. Those are the states that were stable in r²SCAN or might become so, and the hybrid hasn't tested any other charge. The valence-band top is the perfect cell's highest level, moved by r²SCAN's step from its k-point to the true top, and the gap of 1.3 eV is DD-RSH-CAM's by our DFT code. These values leave out spin–orbit coupling, which hardly changes the ground state's gap. DD-RSH-CAM's share of exact exchange falls from 100% at short range to 12% at long range, which is the inverse of the crystal's electronic permittivity, and is half way between at 0.4 Å.", "As the Fermi level rises through the gap, the defect's charge goes from +1 to 0. (+1/0) is shallow: no deeper state of its electron was found, and a hydrogen-like model with a calculated band mass of 0.087 free-electron masses binds it by under 0.01 eV. No negative state was found to be stable in the gap.", "Counting from the valence-band top, the study from r²SCAN's energies, in HSE06's gap of 1.2 eV, has (+1/0) shallow, under 0.01 eV from the conduction-band bottom by a hydrogen-like model.", "At a charge of +1, its 2 nearest Zn (at first 2.05 Å away) move about 0.3 Å outwards, and its 2 nearest Sn (at first 2.07 Å away) move about 0.15 Å inwards.", "The remaining notes are on the crystal's structure and ground state.", "The crystal lies 8 meV per atom above another structure of this formula, one from the Materials Project in space group Pna2_1.", "In r²SCAN, a gap as narrow as this crystal's is often half the real one, or less."]}, "run_times": {"this_property": ["Our DFT code, r²SCAN DFPT permittivity and Born charges with their ground state (8 atoms, 400 k-points, further k-points of its own for the field's response): 20 s on 16 vCPUs (AMD EPYC).", "Our DFT code, RPA@r²SCAN dielectric matrix at one q-point with its ground state (8 atoms, 9 k-points, 968 empty bands, 150 eV screening cutoff): 12 s on 16 vCPUs (AMD EPYC).", "Our DFT code, DD-RSH-CAM single point (8 atoms, 147 k-points): 11 min on 16 vCPUs (AMD EPYC).", "Our DFT code, r²SCAN single point (8 atoms, 75 k-points): 5 s on 4 vCPUs (AMD EPYC).", "Our DFT code, HSE06 single point (8 atoms, 147 k-points): 7.5 min on 16 vCPUs (AMD EPYC).", "Our DFT code, r²SCAN single point with band energies (8 atoms, 6×6×6 k-mesh, bands at 4 k-points): 9 s on 4 vCPUs (AMD EPYC).", "Our DFT code, r²SCAN DFPT permittivity and Born charges with their ground state (8 atoms, 75 k-points): 3.1 min on 4 vCPUs (AMD EPYC).", "Our DFT code, r²SCAN DFPT Γ-point phonons with their ground state (8 atoms, 75 k-points): 10 min on 4 vCPUs (AMD EPYC).", "pydefect, finite-size charge corrections, 12 runs: 2 to 3 s each on 4 vCPUs, summing to 28 s.", "Its runs, timed or not, include those on the perfect crystal, and the semilocal search for the defect's structures."]}}